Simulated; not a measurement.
{"defect": "a dangling bond on Si, backed by two N and one O", "passivant": "F", "place": "1.9 Å into the amorphous Si₄O₅N₂ from interface 1, Si(001) under Si₄O₅N₂", "stack": "Si₄O₅N₂ on Si(001)", "series": ["one dangling bond's passivants (at H150, a dangling bond on Si, backed by two N and one O) in a stack of Si₄O₅N₂ on Si(001), by the passivant", "F on the dangling bonds in a stack of Si₄O₅N₂ on Si(001)"], "model": "The clean cell has 236 atoms and is 11.5 × 11.5 Å in the plane. It repeats 18 Å of Si and 11 Å of amorphous Si₄O₅N₂, with no vacuum. In the plane the Si has r²SCAN's lattice constant (a = 5.444 Å). The film is one small, fully bonded network of about 2.4 g/cm³, which stands in for the glass. The channel's atoms with one, two and three bonds to O or N number 4, 4 and 1 at interface 1, and 4, 5 and 3 at interface 2. The cell is one of 48 networks that were annealed by switching bonds under a model of springs, with six H atoms on chosen sorts of site. The learned potential PET-MAD relaxed the lowest, and r²SCAN chose among eight for a low energy, a clean gap, a small field in the channel and a usual density. The cell was aged until 47 anneals and pushes with PET-MAD proposed nothing that r²SCAN put 0.01 eV lower. r²SCAN then relaxed its atoms and its period. A real interface has many local structures, and this is only one.", "method": "Plane-wave PAW DFT in our DFT code, with waves that fade out about a cutoff of 510 eV and end at 561, the one k-point (¼, ¼, ¼) and 0.01 eV of Gaussian smearing. The meta-GGA r²SCAN and the screened hybrid HSE06 each relaxed all the atoms, at a fixed lattice. The learned potential PET-MAD, which knows no charge, relaxed 12 starts of the bare defect and 40 with the passivant, and proposed their forms. Rough neutral single points, and then the relaxed states' orbitals, suggested which charges could be stable with the Fermi level between about -1.6 and 2.7 eV on HSE06's scale below. No charge past ±4 was tried, nor past ±2 in a cell that differs from the clean one only by an O atom or an added H. r²SCAN relaxed the likeliest forms, and any that were built by rule, with the charge +1, 0 or −1 when bare and 0 with the passivant. In each charge that the passivated one held, it also relaxed any new form among the lowest two that another learned potential found from those forms and 32 or more distortions. For the passivated defect that search had two rounds, whose starts and forms are counted together, repeats included. The second had more and other distortions, and handed up to twice as many forms to r²SCAN. HSE06 relaxed the lowest of them, and further starts. Each charge's lowest state was then solved again with a free spin and a search for lower electronic states. A charge counts only if it stays at the defect, and its periodic images are removed by this study's own solution of Komsa and Pasquarello's model for layered dielectrics. The single points are only of the charges that HSE06 holds. So small a cell can't show a shallow level. A layer's band edges are calculated apart, in the same functional on a k-mesh, and lined up by the potential at its inner atoms. They are the bulk material's, and lack a thin layer's confinement, though a monolayer's are those of the lone sheet. A crystal's have r²SCAN's shift from spin–orbit coupling, which nothing else has, and a glass's lie in the tails of its bands. No energy has vibrations or temperature.", "known_errors": "Against 10 measured activation energies of H₂'s reaction with dangling bonds and of the H's loss, with zero-point terms, HSE06 was 0.35 eV off on average (16% of their size). That missed our marks, but beat predicting no change between like cases. The others' mean misses were: HISS 0.36 eV (17%), r²SCAN 0.39 eV (18%). At the Si and Ge of a channel, its barriers counted from H₂ in the gas were on average 0.33 eV too low (21%), and its energies to free an H atom 0.48 eV too high (18%). Some of the measured barriers count from H₂ dissolved in the oxide, which could move that first error by 0.1 eV (6%) either way. Those are all in Si, SiGe, SiC or SiO₂, and no other material's, passivant's or step's energy was checked. r²SCAN's anharmonic X–H stretches were on average 2.6% from 12 measured ones, some of them on free surfaces. That failed our check, as it did no better between like cases than predicting no change. Against 10 measured levels of dangling bonds at Si and SiC under SiO₂, HSE06 was 0.58 eV off on average (28% of the gap). That failed our check, as it did no better between like cases than predicting no change. On Si its +1/0 levels were on average 0.31 eV too low (28%), and its 0/−1 levels 0.13 eV too high (12%). On SiC those of a C adatom over a second-layer C, which may not be the measured centre, were 2.01 eV too high (62%). Against 46 measured levels of main-group defects in bulk crystals, placed in the middle of such stacks' channels, HSE06 gave a value for 43, and was 0.13 eV off on average (7% of the gap). That missed our marks, but beat predicting no change between like cases. Against 24 measured levels of transition metals placed likewise, HSE06 was 0.18 eV off on average (13% of the gap). That passed our check. Against 9 measured levels in insulators, which are less surely assigned, HSE06 gave a value for 7, and was 0.54 eV off on average (8% of the insulator's calculated gap), mostly too low. That missed our marks, but beat predicting no change between like cases. Against 36 measured valence offsets at insulators, HSE06 was 0.73 eV off on average (36% of their size), mostly too low. That missed our marks, but beat predicting no change between like cases. HSE06's isotropic hyperfine couplings were a median of 22% from 9 measured ones. That missed our marks, but beat predicting no change between like cases. A 4×4 k-mesh moved r²SCAN's formation energies of seven defects by up to 0.03 eV (about 1%) in a stack on Si that is 12 Å wide, and a Si vacancy's by 0.18 eV (about 5%) in one of 11 Å. The search for forms had one round unless the method says two, and it can miss a lower one, above all in a glass. After one round, a harder search put some charge over 0.1 eV lower in r²SCAN in 18 of 70 random defects, by 0.55 eV on average (19% of those formation energies) and up to 1.3. After two, a third round did so in 8 of 50 others, by 0.47 eV on average (23% of those formation energies) and up to 1.0. A state with fewer than two unpaired electrons had our DFT code's light search for lower electronic states, and its standard one lowered none of 180 such states. In 139 defects, VASP's r²SCAN levels on the same structures differed by 0.02 eV on average (0.8% of the first layer's HSE06 gap). In 73 cases drawn at random, a wider search from another seed found a passivated form over 0.1 eV lower in r²SCAN for 21, by up to 3.44 eV (74% of its binding energy). In 69 cases, VASP's r²SCAN binding energy on the same structures differed by 0.03 eV on average (0.5%).", "notes": ["The stack was built round an H atom at this site, so a larger passivant may have less room than one that was there as the insulator grew.", "In each charge the search preferred forms in which the passivant stays as a cap on that atom. One with other bonds can be lower.", "The lone interstitial: In HSE06's charge −1 it brings the new bond Si171–F237.", "Bare: The defect may have further levels in its own layer's wider gap, since a charge whose orbital lies in the bands of Si can't be kept on it here.", "Bare: At a level outside the gap of Si, one of the two charges would in time give its carrier to those bands. It stays at the defect here, since this thin cell's gap is wider or its own atoms hold it.", "With the passivant: No other charge was run, as no form had an orbital at the defect that could take one in that range. This cell can't show a shallow level.", "With the passivant: The defect may have further levels in its own layer's wider gap, since a charge whose orbital lies in the bands of Si can't be kept on it here."], "conventions": "Edges, levels and orbitals count from each functional's own valence edge of Si, where that layer comes nearest to the bare defect, though a lone interstitial inside that layer counts from the edge at its own place. A built-in field makes that edge vary with depth, which moves any energy that changes the charge. A binding energy is what it takes to remove the passivant, and a reaction energy is negative where passivation gives energy off. An energy at an edge or at mid-gap has the Fermi level there in Si, and each defect in its lowest held charge. Atoms keep their numbers in the clean stack, added ones follow those, and z runs across the layers. Each near atom is at its periodic image nearest the defect, so a bond may cross the cell's edge. An IAO charge is an atom's charge in our DFT code's intrinsic atomic orbitals.", "band_edges_eV": {"HSE06": {"Si": {"valence": 0.0, "conduction": 1.13}, "amorphous Si₄O₅N₂": {"valence": -2.43, "conduction": 3.57}}, "HISS": {"Si": {"valence": 0.0, "conduction": 1.41}, "amorphous Si₄O₅N₂": {"valence": -2.76, "conduction": 4.1}}, "TASK": {"Si": {"valence": 0.0, "conduction": 1.0}, "amorphous Si₄O₅N₂": {"valence": -2.32, "conduction": 4.3}}, "r²SCAN": {"Si": {"valence": 0.0, "conduction": 0.76}, "amorphous Si₄O₅N₂": {"valence": -2.04, "conduction": 3.0}}, "G₀W₀ from HSE06, in the bulk crystal, on HSE06's scale, with no like correction to the defect's levels": {"known_error": "G₀W₀'s edges aren't shown to be better than the hybrids'. It has no vertex terms or vibrations, its gap of Si is 1.41 eV, or 26% over the 1.12 measured at room temperature, and a start from r²SCAN made seven crystals' gaps 6 to 15% narrower.", "Si": {"valence": -0.55, "conduction": 0.86}}}, "binding_energy_eV": {"against a free F atom": {"with both in charge 0": {"HSE06": 6.68, "HISS": 6.84, "r²SCAN": 6.83}, "at the valence edge": {"HSE06": 5.55, "HISS": 5.55, "r²SCAN": 6.15}, "at mid-gap": {"HSE06": 6.11, "HISS": 6.26, "r²SCAN": 6.52}, "at the conduction edge": {"HSE06": 6.68, "HISS": 6.84, "r²SCAN": 6.83}}, "against interstitial F, as found at one place 4.7 Å into the amorphous Si₄O₅N₂": {"at the valence edge, where HSE06 gives that the charge −1": {"HSE06": 2.62, "r²SCAN": 2.63}, "at mid-gap, where HSE06 gives that the charge −1": {"HSE06": 2.62, "r²SCAN": 2.63}, "at the conduction edge, where HSE06 gives that the charge −1": {"HSE06": 2.62, "r²SCAN": 2.56}}}, "reaction_energy_at_mid-gap_eV": {"exchanging atoms with F₂ molecules": {"HSE06": -5.34, "HISS": -5.61, "r²SCAN": -5.67}, "from HF, giving off 1/2 H₂": {"HSE06": -2.43, "HISS": -2.57, "r²SCAN": -2.85}}, "effect on the gap of Si": {"bare, it has the charge +1 across the gap, as a fixed charge or an ionised donor; with the passivant, it is neutral across the gap": ["HSE06"], "bare, it has a deep level in the gap; with the passivant, it is neutral across the gap": ["HISS", "r²SCAN"]}, "lowest_held_charges_as_the_Fermi_level_rises_through_that_gap": {"bare": {"HSE06": ["+1"], "HISS": ["+1", "0"], "TASK": ["+1", "0"], "r²SCAN": ["+1", "0"]}, "passivated": {"HSE06": ["0"], "HISS": ["0"], "r²SCAN": ["0"]}}, "charge_transition_levels_eV": {"bare": {"+1/0": {"HSE06": 1.13, "HISS": 1.29, "TASK": 0.68, "r²SCAN": 0.69}, "0/−1": {"HSE06": 1.59, "HISS": 1.98, "TASK": 1.59, "r²SCAN": 1.36}}, "passivated": "No deep level was found."}, "agreement_of_the_functionals": {"spread_of_the_binding_energy_at_mid-gap": "0.41 eV, or 7% of HSE06's binding energy", "all_give_the_reaction_with_the_elements_one_sign": true, "all_give_one_effect_on_the_gap": false}, "bare_at_mid-gap_in_HSE06": [{"charge": "+1", "net_spin_moment_mu_B": 0, "atoms": [{"atom": "Si149", "bonds_angstrom": {"O197": 1.597, "N126": 1.69, "N128": 1.751, "N131": 1.891}, "bond_angles_degrees": [86.8, 87.5, 114.0, 119.5, 120.1, 120.6], "iao_charge": 1.62, "iao_charge_in_the_clean_stack": 1.38}], "new_bonds_angstrom": {"N131–Si149": 1.89}, "largest_move_of_a_host_atom_angstrom": {"within 5 Å": 0.8, "beyond": 0.16}, "included_correction_for_periodic_images_eV": 0.1}], "passivated_in_HSE06": [{"charge": "0", "net_spin_moment_mu_B": 0, "atoms": [{"atom": "F237", "bonds_angstrom": {"Si149": 1.58}, "iao_charge": -0.53}, {"atom": "Si149", "bonds_angstrom": {"F237": 1.58, "O197": 1.606, "N126": 1.723, "N128": 1.756}, "bond_angles_degrees": [102.2, 107.2, 108.3, 109.4, 109.7, 119.7], "iao_charge": 1.74, "iao_charge_in_the_clean_stack": 1.38}], "new_bonds_angstrom": {"Si149–F237": 1.58}, "largest_move_of_a_host_atom_angstrom": {"within 5 Å": 0.1, "beyond": 0.03}, "included_correction_for_periodic_images_eV": 0.0, "near_atoms_angstrom": {"F237": [-0.56, -0.14, 0.53], "Si149": [0.56, 0.14, -0.53], "O197": [-0.25, 0.06, -1.92], "N126": [1.17, 1.74, -0.32], "N128": [1.87, -0.99, -0.22], "O196": [1.49, -0.22, 2.22], "Si175": [0.38, 2.82, 0.74], "Si179": [2.39, -1.26, 1.39], "O215": [-1.22, 2.81, 0.46], "Si161": [0.59, 0.89, 2.98], "O190": [-0.99, 0.51, 3.06], "O218": [0.68, 2.34, 2.26], "Si178": [3.09, -0.91, -1.4], "Si165": [2.76, 2.02, -0.93], "Si111": [-0.82, -0.13, -3.45], "O205": [-0.57, -2.97, -2.03], "O223": [-3.2, 1.76, -0.79], "N131": [3.12, 0.72, -1.94], "N136": [2.68, -1.5, -2.94]}}], "run_times": ["r²SCAN relaxation in our DFT code, 22 runs (235 to 237 atoms): 57 to 553 s each on 16 vCPUs (AMD EPYC, AMD EPYC 9755, AMD EPYC 9R45, Intel Xeon, Intel Xeon 6975P-C).", "search of the defect's forms with the learned potential PET-MAD, 5 runs (235 to 237 atoms): 212 to 495 s each on 16 vCPUs (AMD EPYC).", "r²SCAN single point with a search for lower states in our DFT code, 6 runs (235 to 237 atoms): 83 to 280 s each on 16 vCPUs (AMD EPYC, Intel Xeon, Intel Xeon 6975P-C).", "r²SCAN rough single points on the proposed forms in our DFT code, 7 runs (235 to 237 atoms): 53 to 120 s each on 16 vCPUs (AMD EPYC, AMD EPYC 9755, AMD EPYC 9R45, Intel Xeon, Intel Xeon 6975P-C).", "HSE06 relaxation in our DFT code, 5 runs (235 to 237 atoms): 187 to 463 s each on 16 vCPUs (AMD EPYC, AMD EPYC 9755).", "HSE06 single point with a search for lower states in our DFT code, 4 runs (235 to 236 atoms): 28 to 40 s each on one H200.", "HSE06 relaxation in our DFT code (235 atoms): 16 s on one H200.", "HISS single point with a search for lower states in our DFT code, 4 runs (235 to 236 atoms): 48 to 57 s each on one H200.", "TASK single point with a search for lower states in our DFT code, 4 runs (235 to 236 atoms): 86 to 137 s each on 16 vCPUs (AMD EPYC).", "relaxations with a learned potential, and not DFT, 4 runs (236 to 237 atoms): 5 to 15 s each on one shared H100.", "HSE06 single point with a search for lower states in our DFT code, 2 runs (236 to 237 atoms): 824 to 1,132 s each on 32 vCPUs (AMD EPYC 9755, Intel Xeon).", "HISS single point with a search for lower states in our DFT code (236 atoms): 596 s on 32 vCPUs (Intel Xeon)."]}